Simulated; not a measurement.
{"formula": "Li2NiP4O12", "space_group": "Cc", "property": "relaxed structure and formation energy", "method": {"name": "r²SCAN+U (U = 2.4 eV on Ni)", "program": "dft", "known_error": "On oxides and halides with a U in our tests, it missed measured formation enthalpies by 0.03 eV per atom and volumes by 1% on average. Its competing phases and elements may have used any of our builds. Put on one zero, their energies agreed within 0.13 meV per atom in nine of ten, but about one magnetic run in fifty ended in another state."}, "notes": ["A learned potential took the relaxation's first steps, and DFT finished it. No distortion of lower symmetry was looked for, except any that an order of spins or orbitals brings, so the crystal may be unstable against one.", "The hull is built from a list of measured and predicted phases of these elements, in the same method. Most of those were relaxed by a learned potential and then loosely by DFT, which in a few left the potential's cell as it was.", "The energies of the metals with a U, and of O₂, F₂ and Cl₂, each have a shift that is fitted to measured formation enthalpies.", "A label such as Li1 counts that element's sites, in the structure's order.", "The formation energy is relative to bcc Li, Ni's fitted energy, black P (measured enthalpies usually start from red P or else from white P, which lies higher) and O₂'s fitted energy.", "In our tests on oxides of divalent Mn or Ni, the gap in r²SCAN with a U was mostly too narrow, by up to 1.8 eV.", "r²SCAN+U can choose the wrong magnetic order, or give one to a crystal that really has none."], "caution": "Some of these results are doubtful; see the notes after them.", "values": {"formation_energy_eV_per_atom": -2.377, "energy_above_hull_meV_per_atom": 21, "band_gap_eV": 4.97, "gap_is_direct": false, "least_direct_gap_eV": 5.14, "density_g_per_cm3": 2.65, "volume_Å3_per_atom": 12.79, "magnetic_order": "ferromagnetic", "kind_of_order_is_decided_in_this_method": false, "net_moment_μB_per_formula_unit": 2.0, "dimensions_of_bonding": 3, "is_polar": true, "nearest_neighbours_Å": {"P–O": 1.47, "Li–O": 1.92, "Ni–O": 2.02}, "neighbours": {"Li1": "4 O at 1.92 to 2.21 Å [LiO₄, with angles of 81 to 130°]", "Li2": "5 O at 1.98 to 2.22 Å [LiO₅ square pyramid]", "Ni": "6 O at 2.02 to 2.11 Å [NiO₆ octahedron, angles 82 to 98°]", "P1, P2, P3 and P4": "4 O at 1.47 to 1.61 Å", "O1, O2, O3 and O7": "2 P at 1.58 to 1.61 Å (133 to 138° apart)", "O4": "1 P at 1.51 Å, 1 Ni at 2.09 Å and 2 Li at 2.13 and 2.22 Å", "O5, O6, O10 and O11": "1 P at 1.49 to 1.50 Å, 1 Ni at 2.03 to 2.11 Å and 1 Li at 1.99 to 2.21 Å", "O8": "1 P at 1.48 Å and 2 Li at 1.93 and 1.98 Å", "O9": "1 P at 1.47 Å and 1 Li at 1.92 Å", "O12": "1 P at 1.48 Å and 1 Ni at 2.02 Å (P–O–Ni 131°)"}, "shortest_distances_of_other_pairs_Å": {"Li–Li": 2.67, "Li–Ni": 2.96}, "lowest_mixture_of_other_formulas": [{"formula": "LiNiP3O9", "space_group": "P2_12_12_1", "share_of_atoms": 0.737, "formation_energy_eV_per_atom": -2.344, "structure_is_from": "the Materials Project"}, {"formula": "LiPO3", "space_group": "P2/c", "share_of_atoms": 0.263, "formation_energy_eV_per_atom": -2.547}], "energy_above_that_mixture_meV_per_atom": 21}, "structure": {"cell": {"a": 9.393, "b": 13.943, "c": 7.812, "beta": 108.12}, "sites": [["Li", "4a", 0, 0.1292, 0], ["Li", "4a", 0.0481, 0.2396, 0.7435], ["Ni", "4a", 0.3289, 0.128, 0.0042], ["P", "4a", 0.0076, 0.217, 0.3328], ["P", "4a", 0.2086, 0.0782, 0.5776], ["P", "4a", 0.216, 0.3096, 0.174], ["P", "4a", 0.4724, 0.0716, 0.442], ["O", "4a", 0.0865, 0.1159, 0.4017], ["O", "4a", 0.1307, 0.4053, 0.0867], ["O", "4a", 0.1446, 0.2845, 0.3276], ["O", "4a", 0.1759, 0.2305, 0.0344], ["O", "4a", 0.1912, 0.0289, 0.0714], ["O", "4a", 0.1935, 0.1322, 0.7365], ["O", "4a", 0.3608, 0.11, 0.5455], ["O", "4a", 0.3748, 0.3365, 0.2613], ["O", "4a", 0.4059, 0.3045, 0.6515], ["O", "4a", 0.4561, 0.2415, 0.9797], ["O", "4a", 0.4581, 0.1316, 0.2784], ["O", "4a", 0.4584, 0.0341, 0.9229]], "relaxed_in": "r²SCAN+U (U = 2.4 eV on Ni)", "before_relaxation": {"source": "a calculated one from the Alexandria database", "space_group": "Cc", "cell": {"a": 9.483, "b": 14.097, "c": 7.916, "beta": 107.92}, "sites": [["Li", "4a", 0, 0.1282, 0], ["Li", "4a", 0.0503, 0.2395, 0.7428], ["Ni", "4a", 0.3309, 0.1274, 0.0039], ["P", "4a", 0.0078, 0.2165, 0.3333], ["P", "4a", 0.2094, 0.078, 0.5773], ["P", "4a", 0.2161, 0.3088, 0.1728], ["P", "4a", 0.4734, 0.072, 0.4423], ["O", "4a", 0.0866, 0.1159, 0.4043], ["O", "4a", 0.1307, 0.4043, 0.086], ["O", "4a", 0.145, 0.2834, 0.3257], ["O", "4a", 0.1776, 0.23, 0.0334], ["O", "4a", 0.192, 0.0288, 0.0694], ["O", "4a", 0.1954, 0.131, 0.7369], ["O", "4a", 0.361, 0.1106, 0.5444], ["O", "4a", 0.3739, 0.3365, 0.2598], ["O", "4a", 0.4061, 0.3067, 0.6546], ["O", "4a", 0.458, 0.2406, 0.9794], ["O", "4a", 0.4594, 0.131, 0.2787], ["O", "4a", 0.4607, 0.0335, 0.9251]]}}, "notes_on_the_results": {"notes": ["The lowest orders that were compared lie within 1 meV per magnetic atom of each other, so in this method the crystal would order only below about 10 K, if at all, unless other pairs of spins couple more strongly.", "Through its 4 O, Li1 shares edges with 1 Li and 1 Ni, and corners with 4 P. Through its 5 O, Li2 shares edges with 1 Li and 2 Ni, and corners with 5 P. Through its 6 O, Ni shares edges with 3 Li, and corners with 6 P. Through its 4 O, each P shares corners with 1 to 4 Li, 1 to 2 Ni and 2 P (P–O–P 133 to 138°).", "Another structure of this formula, one from the Materials Project in space group Pnma, lies 3 meV per atom below the crystal, which counts as a tie, and its volume is about 12% smaller.", "The magnetic order is undecided, since the lowest states are too close to rank with confidence.", "The gap depends on the order: in r²SCAN+U and on the same k-points, another state, with opposed spins and no net moment, has a gap that is 0.06 eV wider.", "Occupations of the d shells' natural orbitals, out of 1 for each spin, with U = 2.4 eV on Ni: Ni, majority 1.00 × 4, 0.99 and minority 1.00 × 3, 0.12, 0.11.", "The band gap runs from the top of the valence bands at the zone-boundary point k = (0.5, 0.5, 0) in the majority spin to the bottom of the conduction bands at a point near k = (0.06, 0, −0.36) in the other. The least direct gap within one spin lies at a point near k = (0.06, 0.25, −0.39). Here k is in the reciprocal axes of the conventional cell."]}, "run_times": {"relaxation_and_ground_state": ["The learned potential PET-OMat, first guess at the structure, which DFT may not use (38 atoms): 13 s on 4 vCPUs (AMD EPYC).", "r²SCAN+U single point, 16 runs (spin-polarised): from 14 s (38 atoms, 18 k-points, light settings) to 1.7 min (38 atoms, 96 k-points) on 16 vCPUs (Intel Xeon), summing to 9.4 min.", "r²SCAN+U single point (38 atoms, 18 k-points, light settings): 17 s on 4 vCPUs (AMD EPYC).", "r²SCAN+U relaxation (38 atoms, 3×3×3 k-mesh, spin-polarised, 6 steps): 51 s on 16 vCPUs (Intel Xeon).", "r²SCAN+U single point with band energies, 2 runs (38 atoms, 96 k-points, spin-polarised): 2.2 min (bands at 63 k-points) and 2.5 min (bands at 67 k-points) on 16 vCPUs (Intel Xeon).", "Together these used 4.0 vCPU-hours."]}}